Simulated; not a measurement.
{"formula": "Ca3AgC", "space_group": "P-1", "property": "band gap", "method": {"name": "HSE06, without phonons or spin–orbit coupling", "program": "dft", "known_error": "In our tests HSE06 closed several narrow gaps, of up to 0.3 eV, and an optical one of 0.75 eV. A zero can also be false where the real crystal has a lower symmetry."}, "structure": {"cell": {"a": 4.116, "b": 8.017, "c": 8.746, "alpha": 81.6, "beta": 82.75, "gamma": 77.55}, "sites": [["Ca", "2i", 0.003, 0.2458, 0.4518], ["Ca", "2i", 0.3335, 0.9828, 0.8102], ["Ca", "2i", 0.4276, 0.5781, 0.183], ["Ag", "2i", 0.067, 0.308, 0.0727], ["C", "2i", 0.4014, 0.9462, 0.5106]], "relaxed_in": "r²SCAN", "starting_structure": "a calculated one from the Alexandria database"}, "values": {"band_gap_eV": 0.0}, "ground_state": {"method": "r²SCAN", "program": "dft", "energy_above_hull_meV_per_atom": 102, "band_gap_eV": 0.0, "magnetic_order": "none"}, "run_times": {"this_property": ["HSE06 single point with band energies (10 atoms, 63 k-points, bands at 17 k-points): 61 s on 16 vCPUs (Intel Xeon)."]}}